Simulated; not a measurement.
{"formula": "Sc2Rh3Ga2", "space_group": "C2/m", "property": "plasma frequency and Fermi velocity", "method": {"name": "r²SCAN", "program": "The DFT code and BoltzTraP2 26.3.1", "known_error": "In our tests on 28 metals, its plasma frequencies missed the measured ones by 13% in the median and were mostly too high, most of all in the magnets Fe and FeSn, at 1.7 and 2.6 times the measured."}, "notes": ["BoltzTraP2 interpolated the bands from 488 irreducible k-points. The sums over the Fermi surface are at 300 K, without spin–orbit coupling. The plasma frequency is Drude's, unscreened. All electrons are taken to have one mean free path λ, which isn't calculated. Correlations that make electrons heavier are left out."], "values": {"plasma_frequency_eV": 3.63, "rms_fermi_velocity_1e5_m_per_s": 4.65, "resistivity_times_mean_free_path_1e-16_ohm_m2": 18.2, "lowest_plasma_frequency_eV": 3.25, "highest_plasma_frequency_eV": 4.11, "resistivity_times_mean_free_path_along_best_axis_1e-16_ohm_m2": 14.0, "resistivity_times_mean_free_path_along_worst_axis_1e-16_ohm_m2": 22.1}, "structure": {"cell": {"a": 7.802, "b": 4.475, "c": 7.521, "beta": 121.06}, "sites": [["Sc", "4i", 0.2511, 0, 0.838], ["Rh", "2a", 0, 0, 0], ["Rh", "4i", 0.4722, 0, 0.2767], ["Ga", "4i", 0.1984, 0, 0.3866]], "relaxed_in": "r²SCAN", "starting_structure": "a calculated one from the Alexandria database"}, "ground_state": {"method": "r²SCAN", "program": "dft", "energy_above_hull_meV_per_atom": 94, "magnetic_order": "none"}, "notes_on_the_results": {"notes": ["The plasma frequency is 4.11 eV at 7° from the normal to the ab plane, 3.47 along b and 3.25 at 7° from a, with a root mean square of 3.63. On their own k-mesh, these sums have 0.38 states per eV and atom at the Fermi level.", "The resistivity times λ is 14.0 × 10⁻¹⁶ Ω m² at 13° from the normal to the ab plane, 20.6 along b and 22.1 at 13° from a, with a harmonic mean of 18.2."]}, "run_times": {"this_property": ["r²SCAN single point with band energies, 3 runs (7 atoms, 405 k-points): from 5 s (bands at 182 k-points) to 15 s (bands at 488 k-points) on 16 vCPUs, summing to 29 s.", "BoltzTraP2, band interpolation and Boltzmann transport, 2 runs (7 atoms, 3 bands): 4 s (182 irreducible k-points) and 4 s (488 irreducible k-points) on 4 vCPUs (AMD EPYC).", "Together these used 8.3 vCPU-minutes."]}}